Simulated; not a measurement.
{"material": "amorphous Ge₄₆As₁₈Se₃₆", "nominal_atomic_percent": {"As": 18.0, "Ge": 46.0, "Se": 36.0}, "how_its_cells_were_made": "A learned potential (a NEP) cooled 6 melts of about 100 atoms (starting temperature 1200 K) at 0.7 K/ps, under 0.3 GPa, and another, PET-MAD, annealed them. VASP, in r²SCAN+rVV10 without spin, then relaxed each glass's atoms and volume at 0 K. The melts were cooled under a load, which was chosen to bring six trial glasses near their measured densities. So fast a quench leaves more disorder than a real glass has, and the composition may really crystallise or unmix.", "cell": "Number 6 of 6. One cell's values scatter about the glass's.", "atoms_in_the_cell": {"As": 18, "Ge": 46, "Se": 36}, "structure": {"method": "A learned potential's quench, last relaxed in r²SCAN+rVV10 by our DFT code.", "cubic_cell_side_angstrom": 13.721, "positions_angstrom": {"As": [[5.6, 5.28, 2.37], [7.1, 10.4, 9.26], [10.17, 5.02, 7.24], [8.91, 11.38, 4.61], [6.96, 7.54, 5.22], [11.19, 11.94, 0.84], [3.24, 5.81, 2.35], [1.17, 4.44, 5.44], [12.6, 11.76, 2.87], [1.99, 11.74, 5.76], [2.5, 11.62, 3.36], [6.69, 5.19, 4.61], [7.5, 6.98, 9.11], [7.99, 6.56, 1.27], [10.24, 8.7, 10.87], [4.79, 13.61, 7.97], [6.64, 3.4, 8.4], [9.49, 10.0, 2.6]], "Ge": [[9.21, 4.16, 4.1], [11.71, 9.46, 3.8], [5.95, 2.49, 10.55], [12.87, 10.48, 13.57], [8.54, 10.45, 11.25], [8.53, 0.38, 0.16], [13.1, 8.91, 1.8], [8.6, 4.71, 9.17], [2.6, 2.77, 1.3], [7.02, 2.54, 0.42], [6.98, 7.65, 12.88], [4.96, 10.09, 10.39], [12.85, 4.41, 0.6], [9.33, 1.5, 7.43], [0.92, 13.01, 9.71], [8.54, 7.87, 3.38], [12.23, 0.48, 1.1], [4.07, 11.46, 7.01], [8.61, 4.07, 1.62], [12.56, 8.95, 11.68], [5.09, 2.87, 2.07], [9.74, 4.67, 11.4], [12.01, 6.08, 8.62], [7.76, 13.37, 3.68], [5.53, 5.65, 8.49], [0.59, 0.03, 13.37], [11.37, 8.47, 8.71], [11.12, 12.53, 4.62], [0.33, 6.82, 11.9], [4.66, 1.42, 4.27], [8.73, 7.1, 6.95], [4.73, 5.2, 6.13], [13.52, 7.79, 6.23], [9.14, 6.93, 12.0], [6.82, 12.86, 9.07], [4.88, 11.04, 3.46], [2.88, 6.06, 4.74], [10.63, 12.11, 9.1], [3.38, 8.15, 1.68], [1.09, 3.03, 3.36], [3.42, 13.45, 10.02], [4.81, 7.85, 11.59], [1.63, 9.32, 2.93], [10.46, 3.8, 13.64], [2.41, 0.51, 5.77], [12.54, 0.36, 7.17]], "Se": [[9.81, 12.37, 11.47], [2.75, 0.5, 0.65], [10.3, 6.38, 3.86], [0.58, 6.25, 8.14], [11.09, 1.21, 5.42], [0.69, 0.81, 4.09], [5.9, 10.82, 5.61], [6.64, 4.07, 12.24], [12.15, 5.05, 10.78], [0.41, 1.12, 11.25], [13.13, 9.87, 9.49], [6.0, 12.77, 2.18], [10.7, 1.5, 12.96], [2.15, 8.31, 5.16], [1.21, 11.45, 12.92], [6.91, 1.18, 5.27], [2.92, 8.35, 13.01], [3.45, 9.74, 8.58], [3.93, 6.03, 10.26], [5.51, 9.02, 2.27], [10.2, 7.31, 0.38], [3.66, 2.02, 10.84], [12.36, 11.78, 6.57], [9.35, 0.95, 2.48], [7.36, 10.01, 13.25], [4.48, 12.02, 11.7], [7.53, 0.72, 10.76], [1.19, 3.74, 13.27], [3.93, 2.98, 6.23], [0.93, 1.17, 7.85], [11.25, 0.89, 9.12], [0.07, 6.71, 0.76], [12.53, 3.4, 2.67], [9.92, 9.19, 6.97], [8.62, 12.83, 7.47], [13.12, 5.91, 4.74]]}}, "density": {"method": "The volume that VASP's r²SCAN+rVV10 gave after the learned potential's quench.", "known_error": "It was about 4% under the measured density in 32 chalcogenide glasses and films.", "g_per_cm3": 4.84}, "thermal_conductivity": {"method": "Calculated by the harmonic theory of Allen and Feldman, in r²SCAN+rVV10 without spin, by our plane-wave PAW DFT code. That relaxed the cell's atoms again at its volume, to 0.003 eV/Å, and found its force constants by perturbation theory, at 300 eV and Γ. They were interpolated to 4×4×4 wavevectors, with the long-ranged forces of the Born charges. A mode's diffusivity sums its couplings to the others by the heat flux, and we gave that sum's delta function a Gaussian's standard deviation of 0.47 meV, which is four spacings of the lower half of the modes. The modes have Bose–Einstein statistics, and the structure is frozen at every temperature. Anharmonicity, the long free paths of sound waves, any electrons' heat and a film's interfaces are left out.", "known_error": "It usually reads low, and it failed its check on changes. For about 35 chalcogenide glasses and films at room temperature, it gave a median of about 0.75 of the measured value, and 0.6 to 1.15 for eight in ten. Most bulk selenides read about 0.7, as did Ge₂Sb₂Te₅, the best-measured film, while one laboratory's films and two Te-rich glasses mostly read high. It followed the changes among bulk Ge–Ga–Se glasses, but among like tellurides it did worse than assuming none. Other temperatures are unchecked, and many such glasses soften or crystallise below 600 K.", "at_300_k_w_per_m_k": 0.208, "along_x_y_and_z_at_300_k_w_per_m_k": [0.21, 0.192, 0.223], "by_temperature_w_per_m_k": {"100 K": 0.181, "150 K": 0.196, "200 K": 0.203, "250 K": 0.206, "300 K": 0.208, "400 K": 0.21, "500 K": 0.211, "600 K": 0.212}}, "dielectric_response": {"method": "Perturbation theory in r²SCAN+rVV10 by our DFT code, on one shifted k-point, with the ions' part from the harmonic modes at Γ. One soft mode can dominate that part in a cell.", "known_error": "These weren't checked against measurements, and defect levels in a quenched cell's gap can inflate them. In 99 chalcogenide cells the electronic constant was a median 6% above that of a method in VASP, and the static one 9%. In this cell, the program warned that the k-points may be too few for this response.", "electronic_dielectric_constant": 15.2, "static_dielectric_constant": 23.1, "mean_born_charges_e": {"As": -0.51, "Ge": 1.71, "Se": -1.94}}, "run_times": ["r²SCAN+rVV10 relaxation, perturbation theory with a field and Allen–Feldman sums in our DFT code (100 atoms): 1,043 s on 16 vCPUs (AMD EPYC)."]}